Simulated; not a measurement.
{"formula": "Bi4Te3", "space_group": "R-3m", "property": "plasma frequency and Fermi velocity", "method": {"name": "r²SCAN+rVV10", "program": "The DFT code and BoltzTraP2 26.3.1", "known_error": "In our tests on 28 metals, its plasma frequencies missed the measured ones by 13% in the median and were mostly too high, most of all in the magnets Fe and FeSn, at 1.7 and 2.6 times the measured."}, "caution": "Some of these results are doubtful; see the notes after them.", "values": {"plasma_frequency_eV": null, "rms_fermi_velocity_1e5_m_per_s": null, "resistivity_times_mean_free_path_1e-16_ohm_m2": null}, "structure": {"cell": {"a": 4.449, "c": 42.438}, "sites": [["Bi", "6c", 0, 0, 0.1472], ["Bi", "6c", 0, 0, 0.2863], ["Te", "3a", 0, 0, 0], ["Te", "6c", 0, 0, 0.4205]], "relaxed_in": "r²SCAN+rVV10", "starting_structure": "a measured one from the Crystallography Open Database"}, "ground_state": {"method": "r²SCAN+rVV10", "program": "dft", "energy_above_hull_meV_per_atom": 0, "magnetic_order": "none"}, "notes_on_the_results": {"notes": ["BoltzTraP2 interpolated the bands from 1909 irreducible k-points. The sums over the Fermi surface are at 300 K, without spin–orbit coupling. The plasma frequency is Drude's, unscreened. All electrons are taken to have one mean free path λ, which isn't calculated. Correlations that make electrons heavier are left out. The figures below failed a check, so they are only a guide, and aren't given as values.", "The plasma frequency is 0.63 eV in the ab plane and 0.33 along c, with a root mean square of 0.55. The root-mean-square velocity is 4.52 × 10⁵ m/s.", "The resistivity times λ is 639 × 10⁻¹⁶ Ω m² in the ab plane and 1800 along c, with a harmonic mean of 810. A product of over 999 isn't given as a value, since it is only rough, and the k-mesh's noise can make it far too low.", "With under 0.02 states per eV and atom at the Fermi level the sums are unsure, since the k-meshes may miss or misjudge such small pockets of carriers.", "These figures aren't settled: between the two densest k-meshes that were used, the lowest, the middle and the highest plasma frequency differ by 0.09, 0.20 and 0.20 eV, and their root mean square by 32%.", "These figures fail our check of the slopes at some points, where the interpolated ones are about 18% too shallow.", "The remaining notes are on the crystal's structure and ground state.", "The ground state's bands, in r²SCAN+rVV10, touch or overlap only slightly, and that functional can close a real gap."]}, "run_times": {"this_property": ["r²SCAN+rVV10 single point with band energies (7 atoms, 98 k-points, bands at 48 k-points): 14 s on 4 vCPUs (Intel Xeon).", "r²SCAN+rVV10 single point with band energies, 8 runs (7 atoms, 98 k-points): from 8 s (bands at 111 k-points) to 79 s (bands at 1,909 k-points) on 16 vCPUs (Intel Xeon), summing to 4.0 min.", "BoltzTraP2, band interpolation and Boltzmann transport, 5 runs (7 atoms, 4 bands): from 2 s (48 irreducible k-points) to 25 s (1,909 irreducible k-points) on 4 vCPUs (AMD EPYC), summing to 40 s.", "Together these used 68 vCPU-minutes."]}}